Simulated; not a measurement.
{"material": "amorphous SiO₂/largely crystalline HfO₂ with an oxide layer of 50% Ca and 50% Sn", "family": "dipole layers between amorphous silica and largely crystalline hafnia", "design": {"dopant": "Sn", "codopant": "Ca", "share": 50}, "added_cations_1e14_per_cm2": {"Ca": 3.63, "Sn": 3.63}, "method": "Learned potentials made this structure. NEP89 quenched the two films, and PET-MAD relaxed them, and then, with every mass set to 25 u, melted the middle of the stack at 5000 K, held it at 3200 K for 4.5 ps, cooled it to 1400 K in 9 ps and then to 100 K, and relaxed it. r²SCAN at 500 eV (PAW, Γ point, dipole correction) then relaxed it for up to 12 steps, towards 0.12 eV/Å. Atoms tagged 0 stayed where the potentials put them, and those tagged 2 moved as one body. The undoped stacks' and crystalline oxides' values were calculated beforehand in the DFT code, with the same PAW files. A threshold shift is the vacuum step of a blank, which is the same stack with a layer of HfO₂, less this stack's.", "check_against_measurements": "This method missed its check: for six elements, differences between mean shifts were 0.32 V off, where 0.25 was allowed and predicting no change gives 0.44. That supports a large change's direction, and not its size. The other quantities are unchecked. No measured shift was compared for Ca. No measured shift was compared for Sn.", "limits": "There is no silicon channel, gate metal or fixed charge, and the layer was put at the interface by hand. The potentials have no explicit long-range electrostatics. PET-MAD's energies favour large dipoles more than r²SCAN's do, so it probably exaggerates differences between layers. The slab's free faces can set its gap. The melt's height is fixed by an assumed volume for each oxide, which the added thickness mostly repeats.", "note": "This is one small glass. Its step scatters from glass to glass by 0.6 to 1.2 V, depending on the layer, so only the mean of many is a prediction. A state's shares are as the DFT code divides it among the atoms, and another division would give other shares.", "zero_of_the_shifts": "The blank only adds HfO₂ to HfO₂, which should shift nothing, yet its vacuum step lies 0.26 ± 0.05 V from that of the stack with no layer, for an unknown cause. So the zero of these shifts is unsure by about that much, and those from the blank were mostly more negative than the measured ones.", "threshold_shift_of_all_cells_V": {"mean": -0.522, "standard_error": 0.074, "cells": 123, "mean_from_the_stack_with_no_layer": -0.273}, "r2SCAN": {"vacuum_step_hafnia_less_silica_eV": -0.957, "slab_gap_eV": 2.92, "highest_filled_state_shares": {"O": 0.95, "Si": 0.04, "Hf": 0.0, "Sn": 0.0, "Ca": 0.02}, "lowest_empty_state_shares": {"O": 0.59, "Si": 0.03, "Hf": 0.07, "Sn": 0.28, "Ca": 0.02}, "threshold_shift_V": -0.669, "largest_force_left_eV_per_angstrom": 0.088, "dopants": {"Ca": {"effective_coordination_number": 4.7, "oxygen_bond_angstrom": 2.352, "share_of_its_oxygens_on_Si": 0.89, "share_of_its_oxygens_on_Hf": 0.17}, "Sn": {"effective_coordination_number": 5.5, "oxygen_bond_angstrom": 2.054, "share_of_its_oxygens_on_Si": 0.3, "share_of_its_oxygens_on_Hf": 0.7}}, "Si_O_Si_bridges": 41, "oxygens_on_one_Si": 14, "O_O_bonds": 0}, "structure_from_the_learned_potentials": {"cell_angstrom": [10.5, 10.5, 29.0], "elements": "O Si O O O O O O O O O O O Si Si Si O O Si Si O O O O Si Si O Si Si O Si O Si O O O O Si O Si Si O O O Si O O O O O Si O O O O O O O Si O Si O Si O O Si Si Si Si O O O O Hf O O O Hf O O O Hf O O Hf O O Hf Hf O O Hf O O O O Hf O O O O Hf Hf O Hf O Hf Hf O Hf O O O Hf O O Hf O O Hf O O O Hf Hf O Hf O O O O Hf Hf O O Hf O O O O O Hf O O O Sn O Ca O O Sn O Ca O O O Ca Sn O O Sn O Ca O", "tags": "10011000111011110011001000001110011011000111110101101001111000011100110012112122211122112221111112212122222121121222112122112111221221122111222111111111111111111111", "positions_angstrom": [[5.017, 9.719, 15.668], [8.002, 7.991, 6.036], [7.133, 3.147, 7.407], [7.801, 6.531, 9.526], [10.281, 6.468, 10.816], [8.863, 3.274, 5.499], [6.727, 7.056, 5.649], [1.797, 2.548, 8.486], [9.094, 8.181, 12.632], [0.435, 4.585, 12.437], [3.321, 7.919, 9.918], [3.029, 1.208, 6.572], [9.459, 0.025, 11.897], [5.801, 10.104, 11.856], [0.502, 0.835, 14.501], [3.346, 6.296, 9.818], [7.755, 9.486, 5.374], [6.931, 1.698, 5.15], [4.534, 3.407, 14.96], [5.493, 8.703, 14.519], [6.109, 5.636, 7.782], [7.339, 0.576, 7.51], [0.261, 4.147, 9.847], [2.779, 5.827, 8.387], [5.842, 5.8, 6.195], [6.678, 1.872, 8.277], [9.803, 2.257, 7.954], [6.895, 0.259, 5.951], [4.492, 8.95, 9.459], [3.783, 3.357, 16.373], [7.994, 7.388, 13.589], [10.271, 7.116, 8.167], [10.006, 3.238, 6.636], [9.073, 6.631, 14.552], [3.57, 3.922, 13.779], [5.298, 10.439, 5.954], [4.961, 5.884, 10.106], [7.014, 2.368, 11.388], [10.113, 4.796, 7.082], [2.876, 5.554, 6.788], [8.895, 7.682, 8.825], [7.098, 1.974, 9.804], [6.481, 3.828, 11.643], [4.783, 10.041, 10.602], [8.727, 9.193, 11.41], [8.62, 2.505, 11.836], [8.03, 8.326, 7.62], [2.427, 5.578, 10.926], [1.516, 6.285, 6.202], [5.07, 9.321, 13.064], [9.94, 1.548, 11.831], [4.183, 9.732, 8.119], [6.258, 1.133, 12.132], [0.881, 2.665, 5.987], [4.234, 6.1, 6.064], [9.192, 8.816, 9.924], [5.749, 4.57, 15.017], [0.331, 1.84, 13.169], [0.773, 5.261, 11.017], [3.01, 3.944, 6.594], [10.464, 6.344, 6.743], [6.355, 4.455, 5.379], [4.367, 0.51, 7.157], [5.225, 1.96, 14.699], [0.238, 1.64, 10.436], [6.194, 6.502, 9.141], [2.219, 2.569, 6.906], [7.271, 3.165, 5.794], [0.36, 2.67, 9.205], [5.776, 8.05, 9.061], [9.401, 7.14, 5.737], [5.075, 1.674, 8.06], [0.496, 9.924, 19.938], [9.19, 10.101, 23.422], [3.974, 7.27, 20.231], [7.439, 10.192, 16.715], [5.689, 8.637, 22.029], [9.124, 5.894, 19.76], [2.189, 0.86, 21.842], [2.19, 3.385, 22.031], [7.44, 0.894, 23.798], [7.62, 8.717, 18.234], [9.597, 10.486, 14.783], [2.292, 4.605, 18.105], [7.438, 7.518, 22.319], [3.938, 6.145, 23.79], [3.984, 4.717, 19.91], [3.83, 3.278, 18.393], [2.19, 10.102, 23.424], [3.941, 8.953, 23.85], [9.188, 0.854, 21.839], [5.692, 0.502, 19.754], [8.91, 4.705, 17.916], [7.637, 10.042, 19.784], [2.078, 2.127, 18.238], [7.306, 7.291, 19.971], [7.475, 3.282, 18.402], [3.94, 0.895, 23.794], [2.19, 8.635, 22.031], [1.627, 10.269, 14.285], [5.69, 6.111, 21.837], [2.134, 5.843, 19.727], [3.939, 2.27, 22.323], [9.189, 3.38, 22.034], [5.69, 4.854, 23.419], [7.436, 3.704, 23.849], [3.938, 7.521, 22.321], [0.552, 3.577, 17.883], [7.438, 8.952, 23.846], [3.824, 8.535, 18.634], [3.98, 2.01, 20.126], [0.441, 3.702, 23.849], [7.406, 4.718, 19.963], [5.69, 10.103, 23.422], [9.191, 8.632, 22.031], [0.437, 6.143, 23.799], [9.404, 0.682, 19.774], [5.81, 4.445, 17.957], [9.193, 6.104, 21.838], [2.17, 0.715, 19.703], [2.184, 6.109, 21.84], [3.94, 3.704, 23.848], [0.323, 4.705, 19.603], [9.488, 6.262, 16.467], [0.439, 7.515, 22.324], [0.282, 7.796, 16.393], [5.661, 5.849, 19.698], [4.908, 7.206, 14.828], [0.44, 8.951, 23.85], [7.439, 6.146, 23.79], [7.381, 2.038, 20.038], [2.189, 4.853, 23.422], [7.438, 2.267, 22.324], [0.444, 7.181, 20.226], [0.368, 1.898, 15.787], [0.44, 2.266, 22.323], [5.689, 3.387, 22.028], [7.134, 6.366, 12.736], [2.187, 7.261, 18.321], [0.466, 1.947, 20.279], [5.692, 0.861, 21.842], [9.19, 4.852, 23.422], [0.437, 0.892, 23.794], [9.319, 7.349, 18.336], [7.432, 6.937, 16.79], [0.597, 8.547, 18.336], [4.949, 6.855, 17.953], [5.151, 5.278, 12.707], [0.309, 4.726, 16.219], [5.672, 9.372, 18.404], [9.078, 0.91, 16.496], [9.525, 9.92, 17.93], [0.332, 8.488, 14.273], [7.125, 8.509, 14.379], [9.422, 2.088, 18.204], [7.126, 9.296, 11.41], [8.568, 5.089, 11.548], [5.717, 6.041, 16.324], [5.457, 1.679, 18.043], [2.263, 9.795, 18.1], [5.921, 0.921, 16.203], [7.544, 2.28, 16.459], [1.336, 3.849, 14.265], [3.898, 10.009, 20.05]]}, "structure_after_r2SCAN": {"cell_angstrom": [10.5, 10.5, 29.0], "elements": "O Si O O O O O O O O O O O Si Si Si O O Si Si O O O O Si Si O Si Si O Si O Si O O O O Si O Si Si O O O Si O O O O O Si O O O O O O O Si O Si O Si O O Si Si Si Si O O O O Hf O O O Hf O O O Hf O O Hf O O Hf Hf O O Hf O O O O Hf O O O O Hf Hf O Hf O Hf Hf O Hf O O O Hf O O Hf O O Hf O O O Hf Hf O Hf O O O O Hf Hf O O Hf O O O O O Hf O O O Sn O Ca O O Sn O Ca O O O Ca Sn O O Sn O Ca O", "tags": "10011000111011110011001000001110011011000111110101101001111000011100110012112122211122112221111112212122222121121222112122112111221221122111222111111111111111111111", "positions_angstrom": [[4.981, 9.572, 15.703], [8.002, 7.991, 6.036], [7.133, 3.147, 7.407], [7.806, 6.527, 9.519], [10.311, 6.421, 10.89], [8.863, 3.274, 5.499], [6.727, 7.056, 5.649], [1.797, 2.548, 8.486], [9.06, 8.142, 12.636], [0.489, 4.466, 12.431], [3.315, 7.9, 9.916], [3.029, 1.208, 6.572], [9.421, -0.002, 11.879], [5.777, 10.072, 11.873], [0.492, 0.695, 14.471], [3.352, 6.277, 9.818], [7.755, 9.486, 5.374], [6.931, 1.698, 5.15], [4.565, 3.264, 14.9], [5.461, 8.592, 14.518], [6.109, 5.636, 7.782], [7.339, 0.576, 7.51], [0.264, 4.139, 9.836], [2.779, 5.827, 8.387], [5.842, 5.8, 6.195], [6.678, 1.872, 8.277], [9.803, 2.257, 7.954], [6.895, 0.259, 5.951], [4.478, 8.943, 9.461], [3.804, 3.233, 16.308], [7.967, 7.31, 13.566], [10.271, 7.116, 8.167], [10.006, 3.238, 6.636], [9.045, 6.507, 14.496], [3.604, 3.768, 13.714], [5.298, 10.439, 5.954], [4.966, 5.869, 10.101], [7.018, 2.325, 11.382], [10.113, 4.796, 7.082], [2.876, 5.554, 6.788], [8.895, 7.682, 8.825], [7.12, 1.931, 9.799], [6.478, 3.787, 11.603], [4.755, 10.015, 10.623], [8.694, 9.16, 11.422], [8.618, 2.472, 11.846], [8.03, 8.326, 7.62], [2.449, 5.546, 10.932], [1.516, 6.285, 6.202], [5.056, 9.288, 13.089], [9.934, 1.507, 11.825], [4.183, 9.732, 8.119], [6.256, 1.1, 12.13], [0.881, 2.665, 5.987], [4.234, 6.1, 6.064], [9.186, 8.795, 9.939], [5.768, 4.442, 14.95], [0.334, 1.733, 13.164], [0.8, 5.205, 11.039], [3.01, 3.944, 6.594], [10.464, 6.344, 6.743], [6.355, 4.455, 5.379], [4.367, 0.51, 7.157], [5.248, 1.809, 14.658], [0.236, 1.631, 10.435], [6.197, 6.5, 9.144], [2.219, 2.569, 6.906], [7.271, 3.165, 5.794], [0.359, 2.66, 9.203], [5.77, 8.047, 9.071], [9.401, 7.14, 5.737], [5.075, 1.674, 8.06], [0.507, 9.778, 19.882], [9.201, 9.962, 23.362], [3.986, 7.132, 20.162], [7.441, 10.05, 16.67], [5.7, 8.498, 21.969], [9.146, 5.755, 19.706], [2.2, 0.721, 21.782], [2.201, 3.246, 21.971], [7.451, 0.755, 23.738], [7.64, 8.57, 18.194], [9.582, 10.356, 14.736], [2.302, 4.458, 18.058], [7.45, 7.38, 22.259], [3.949, 6.006, 23.73], [4.013, 4.574, 19.848], [3.842, 3.133, 18.34], [2.201, 9.963, 23.364], [3.952, 8.814, 23.79], [9.199, 0.715, 21.78], [5.708, 0.347, 19.708], [8.93, 4.565, 17.863], [7.664, 9.902, 19.728], [2.097, 1.98, 18.177], [7.324, 7.151, 19.906], [7.502, 3.157, 18.359], [3.951, 0.756, 23.734], [2.201, 8.496, 21.972], [1.621, 10.135, 14.251], [5.701, 5.972, 21.777], [2.161, 5.706, 19.668], [3.95, 2.131, 22.263], [9.2, 3.241, 21.974], [5.701, 4.715, 23.359], [7.448, 3.565, 23.789], [3.949, 7.382, 22.261], [0.572, 3.432, 17.84], [7.45, 8.814, 23.786], [3.839, 8.402, 18.567], [3.987, 1.868, 20.07], [0.452, 3.562, 23.789], [7.423, 4.576, 19.913], [5.702, 9.964, 23.362], [9.202, 8.493, 21.971], [0.448, 6.004, 23.739], [9.424, 0.536, 19.725], [5.837, 4.305, 17.891], [9.204, 5.965, 21.778], [2.187, 0.572, 19.645], [2.195, 5.97, 21.78], [3.951, 3.565, 23.789], [0.337, 4.572, 19.546], [9.499, 6.118, 16.401], [0.45, 7.376, 22.264], [0.294, 7.642, 16.324], [5.675, 5.708, 19.644], [4.882, 7.082, 14.784], [0.451, 8.812, 23.79], [7.45, 6.006, 23.73], [7.38, 1.897, 19.979], [2.2, 4.714, 23.362], [7.449, 2.128, 22.264], [0.455, 7.042, 20.162], [0.373, 1.74, 15.766], [0.451, 2.128, 22.263], [5.7, 3.248, 21.968], [7.107, 6.319, 12.679], [2.197, 7.118, 18.258], [0.479, 1.812, 20.21], [5.703, 0.722, 21.782], [9.201, 4.713, 23.363], [0.448, 0.753, 23.734], [9.343, 7.209, 18.275], [7.434, 6.775, 16.746], [0.613, 8.402, 18.275], [4.932, 6.697, 17.888], [5.129, 5.192, 12.667], [0.322, 4.578, 16.164], [5.702, 9.205, 18.384], [9.074, 0.764, 16.455], [9.544, 9.776, 17.866], [0.379, 8.335, 14.207], [7.091, 8.401, 14.387], [9.417, 1.943, 18.153], [7.093, 9.254, 11.413], [8.589, 5.03, 11.549], [5.72, 5.895, 16.273], [5.429, 1.511, 17.993], [2.265, 9.654, 18.047], [5.92, 0.781, 16.177], [7.545, 2.133, 16.406], [1.376, 3.678, 14.248], [3.906, 9.865, 19.988]]}, "run_times": ["melt and quench of 2 cells with the learned potential PET-MAD, 64 runs (164 atoms): 2,916 to 5,098 s each on 4 vCPUs (AMD EPYC, Intel Xeon).", "r²SCAN relaxation, 128 runs (164 atoms): 119 to 1,020 s each on 16 vCPUs (AMD EPYC, Intel Xeon).", "HSE06 single point, 2 runs (164 atoms): 821 to 843 s each on 16 vCPUs (Intel Xeon)."]}